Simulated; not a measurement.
{"formula": "Ba2IrPd3Sb4", "space_group": "P-4m2", "property": "orbital make-up of the electronic states", "method": {"name": "r²SCAN, with Löwdin's projections of the states", "program": "our DFT code", "known_error": "In our tests on 61 crystals, our DFT code and VASP agreed within 0.05 eV on a centre and 1 point on a share nine times in ten, but another choice of orbitals often changes a share by 10 to 60% of itself, and typically moves a centre by 0.1 eV, or by 0.3 for an early metal's d and 0.7 for a metal's p."}, "notes": ["Our DFT code projects the states on free atoms' orbitals, made orthogonal by Löwdin's method, and our own script averages over energy, so counts and shares are approximate.", "A shell's centre is the mean energy of the middle 80% of its filled states, over all its element's atoms, and its marks are the means around their 10% and 90% points. Its count includes its share of the bonds, so a formally empty shell has one too.", "Energies are from the Fermi level, and states are counted down to −12 eV, or −17 for Ba 5p, Sb 5s and Sb 5p. A shell may have gaps between its marks, so its centre is a mean and needn't be a level. Weight in a distant band can pull a mark far out, and the centre too.", "Densities of states are of both spins, and are converged to about 5%, except beside narrow peaks and in dips. Those at the Fermi level are averaged over about 0.1 eV, so beside a steep edge they take in its tail.", "The rest of the states lies in shells that aren't named, such as most elements' outer s, or in no orbital, as between the atoms. Most metals' empty p shells aren't projected on, so their neighbours' counts and shares take in part of that weight.", "The empty d shell of Ba is projected on for the shares, and not for the counts.", "The d shell of Ba is wide enough to take in part of the neighbours' states, so its weight at the Fermi level can be too high.", "These states are calculated without spin–orbit coupling, which would split Ba 5p, Ir 5d and Sb 5p."], "structure": {"cell": {"a": 4.751, "c": 10.766}, "sites": [["Ba", "2g", 0, 0.5, 0.2468], ["Ir", "1a", 0, 0, 0], ["Pd", "1b", 0.5, 0.5, 0], ["Pd", "2g", 0, 0.5, 0.6264], ["Sb", "1c", 0.5, 0.5, 0.5], ["Sb", "1d", 0, 0, 0.5], ["Sb", "2g", 0, 0.5, 0.8824]], "relaxed_in": "r²SCAN", "starting_structure": "a calculated one from the Alexandria database"}, "values": {"filled_shells": {"Ba 5p": {"electrons_per_atom": 6.0, "centre_eV": -13.55, "lower_mark_eV": -13.7, "upper_mark_eV": -12.7}, "Ir 5d": {"electrons_per_atom": 8.3, "centre_eV": -2.37, "lower_mark_eV": -4.4, "upper_mark_eV": -0.6}, "Pd 4d": {"electrons_per_atom": 9.4, "centre_eV": -3.26, "lower_mark_eV": -4.6, "upper_mark_eV": -1.8}, "Sb 5s": {"electrons_per_atom": 1.7, "centre_eV": -9.7, "lower_mark_eV": -11.0, "upper_mark_eV": -4.1}, "Sb 5p": {"electrons_per_atom": 3.7, "centre_eV": -3.37, "lower_mark_eV": -5.8, "upper_mark_eV": -0.6}}, "states_at_the_fermi_level_per_eV_per_atom": 0.57, "mean_states_per_eV_per_atom_in_ranges_from_the_fermi_level": {"−1.5 to 0 eV": 0.57, "−0.3 to 0 eV": 0.59, "0 to 0.3 eV": 0.54, "0 to 1.5 eV": 0.41}, "shares_at_the_fermi_level_percent": {"Sb 5p": 35, "Ir 5d": 21, "Ba 5d": 17, "Pd 4d": 16, "Sb 5s": 4, "the rest": 7}, "states_at_the_fermi_level_per_eV_per_atom_of_its_element": {"Ba 5d": 0.49, "Ir 5d": 1.2, "Pd 4d": 0.31, "Sb 5s": 0.055, "Sb 5p": 0.5}}, "ground_state": {"method": "r²SCAN", "program": "our DFT code", "energy_above_hull_meV_per_atom": 42, "magnetic_order": "none"}, "notes_on_the_results": {"notes": ["Within 1.5 eV of the Fermi level the density of states, per eV and atom and averaged over about 0.1 eV, is highest (0.66) at the lower end of that range. Within 1.5 eV of the Fermi level it is lowest (0.26) at the upper end of that range."]}, "run_times": {"this_property": ["Our DFT code, r²SCAN single point with density of states, 2 runs (10 atoms, 256 k-points, 1,176-point k-mesh for the density of states): 36 to 40 s each on 16 vCPUs (AMD EPYC).", "Of these, the runs added for the analysis of the shells (methods run: r²SCAN) used 9.6 vCPU-minutes.", "Of these, the runs added for the analysis of the Fermi level (methods run: r²SCAN) used 11 vCPU-minutes.", "A calculation may also rest on runs that weren't added for it."]}}